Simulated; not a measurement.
{"formula": "Ba2LaAsO6", "space_group": "Fm-3m", "property": "orbital make-up of the electronic states", "method": {"name": "r²SCAN, with Löwdin's projections of the states", "program": "our DFT code", "known_error": "In our tests on 61 crystals, our DFT code and VASP agreed within 0.05 eV on a centre and 1 point on a share nine times in ten, but another choice of orbitals often changes a share by 10 to 60% of itself, and typically moves a centre by 0.1 eV, or by 0.3 for an early metal's d and 0.7 for a metal's p."}, "notes": ["Our DFT code projects the states on free atoms' orbitals, made orthogonal by Löwdin's method, and our own script averages over energy, so counts and shares are approximate.", "A shell's centre is the mean energy of the middle 80% of its filled states, over all its element's atoms, and its marks are the means around their 10% and 90% points. Its count includes its share of the bonds, so a formally empty shell has one too.", "What a shell has below the lowest energy that is counted, as in the 2s bands of N, O and F, is left out, so its count can be short.", "Energies are from the valence-band top, and states are counted down to −12 eV, or −17 for Ba 5p and As 4s. A shell may have gaps between its marks, so its centre is a mean and needn't be a level. Weight in a distant band can pull a mark far out, and the centre too.", "The shares of the highest filled and the lowest empty state are means over any states that are degenerate with them. Those within 0.3 eV can differ, since a flatter band nearby can outweigh that state.", "The rest of the states lies in shells that aren't named, such as most elements' outer s, or in no orbital, as between the atoms. Most metals' empty p shells aren't projected on, so their neighbours' counts and shares take in part of that weight.", "The empty d shell of Ba is projected on for the shares, and not for the counts.", "The d shells of Ba and La are wide enough to take in part of the neighbours' states, so their weight in the filled states can be too high.", "The f shell of La is empty in the free atom, so its count is mixed in from other states, and its weight in the filled states depends much on the projection.", "r²SCAN puts the empty f levels of La too low, so their share of the lowest empty states can be too high.", "These states are calculated without spin–orbit coupling, which would split Ba 5p.", "The remaining notes are on the crystal's structure and ground state.", "The gap in r²SCAN is typically 20 to 30% too narrow, by our tests."], "values": {"filled_shells": {"Ba 5p": {"electrons_per_atom": 5.9, "centre_eV": -10.98, "lower_mark_eV": -11.2, "upper_mark_eV": -10.5}, "La 5d": {"electrons_per_atom": 1.5, "centre_eV": -2.77, "lower_mark_eV": -8.3, "upper_mark_eV": -1.1}, "La 4f": {"electrons_per_atom": 0.3, "centre_eV": -1.59, "lower_mark_eV": -4.8, "upper_mark_eV": -0.6}, "As 4s": {"electrons_per_atom": 0.7, "centre_eV": -8.36, "lower_mark_eV": -11.6, "upper_mark_eV": -7.9}, "As 4p": {"electrons_per_atom": 1.1, "centre_eV": -4.57, "lower_mark_eV": -5.0, "upper_mark_eV": -4.0}, "O 2p": {"electrons_per_atom": 5.0, "centre_eV": -1.8, "lower_mark_eV": -4.7, "upper_mark_eV": -0.4}}, "shares_within_0.3_eV_of_the_valence_band_top_percent": {"O 2p": 95, "Ba 5d": 2, "the rest": 2}, "shares_within_0.3_eV_of_the_conduction_band_bottom_percent": {"As 4s": 34, "O 2p": 27, "La 5d": 18, "La 4f": 6, "Ba 5d": 3, "the rest": 12}, "shares_of_the_highest_filled_state_percent": {"O 2p": 99, "the rest": 1}, "shares_of_the_lowest_empty_state_percent": {"As 4s": 36, "O 2p": 26, "La 5d": 22, "Ba 5d": 3, "the rest": 12}}, "structure": {"cell": {"a": 8.411}, "sites": [["Ba", "8c", 0.25, 0.25, 0.25], ["La", "4a", 0, 0, 0], ["As", "4b", 0.5, 0.5, 0.5], ["O", "24e", 0.2793, 0, 0]], "relaxed_in": "r²SCAN", "starting_structure": "a calculated one from the Alexandria database"}, "ground_state": {"method": "r²SCAN", "program": "our DFT code", "energy_above_hull_meV_per_atom": 78, "magnetic_order": "none"}, "notes_on_the_results": {"notes": ["The highest energy at which Ba 5p holds most of the states is −10.76 eV, and the next band begins 2.00 eV above that."]}, "run_times": {"this_property": ["Our DFT code, r²SCAN single point with density of states, 2 runs (10 atoms, 5×5×5 k-mesh, 12×12×12 k-mesh for the density of states): 5 to 11 s each on 16 vCPUs (AMD EPYC).", "Of these, the runs added for the analysis of the shells used 80 vCPU-seconds.", "Of these, the runs added for the analysis of the band edges used 2.9 vCPU-minutes."]}}